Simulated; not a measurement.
{"material": "amorphous Al₀.₆Ti₀.₄O₁.₇ on InGaAs₂", "family": "amorphous insulators on silicon, germanium and other cubic channels", "design": {"channel": "InGaAs2", "host": "Al", "guest": "Ti", "share": 0.4, "nitrogen": 0}, "what": "one periodic stack of amorphous Al₀.₆Ti₀.₄O₁.₇ and InGaAs₂(001), with two interfaces", "formula": "Al36Ga24In24Ti24As40O114", "method": "A stack is periodic, with two abrupt interfaces on InGaAs₂(001), and has no native oxide, interlayer, hydrogen or fixed charge. Both of the channel's faces end in Ga and In. The insulator has just enough extra anions to take the electrons of the faces' cut bonds. The channel is an unstrained, ordered cell of eight atoms, and not a random alloy. The insulator was melted and quenched between the faces by the learned potential PET-MAD, with every mass set to 25 u, under restraints that keep the channel whole, its back bonds free of anions, the anions apart and the film unpolarised. Then r²SCAN relaxed it for up to about eight steps at one k-point, with the channel's inner planes held, and lined up the two sides by the potentials at their atoms. The insulator's edges are medians over 6 cells of the glass alone, which PET-MAD quenched and r²SCAN relaxed. They are from PBE0 with 1/ε∞ of exact exchange, in one snapshot of PET-MAD's zero-point and 300 K vibrations. The channel's edges are HSE06's at r²SCAN's lattice, with the valence edge raised as spin–orbit coupling raises r²SCAN's. The code is our DFT code, but for the channel's lattice and spin–orbit shift and the glass's ε∞, which are VASP's.", "check_against_measurements": {"summary": "This method failed its check, against internal photoemission from one group on 12 channels and photoemission from seven groups on silicon. Between channels, a change in the insulator's conduction edge over the channel's valence edge was 0.68 eV off (root mean square), where 0.5 was allowed and predicting no change gives 0.70. A change of insulator was 0.69 eV off for electrons, against 0.64, and 0.87 for holes, against 0.92. Without silica, both were about twice as far off as predicting no change. Against internal photoemission, the conduction edges of insulators other than silica lay 0.5 eV too low on silicon, on average, and 0.5 eV too high on germanium. Barriers for holes were 0.7 eV too high on average, and Al₂O₃'s and HfO₂'s on silicon 0.9 to 2.3 eV too high. Nine of the alloy channels weren't compared, SiGe among them. The channel's gap, which the barrier for electrons subtracts, is unchecked, as are the density, the permittivity and the bonds.", "properties": {}}, "caveats": ["The potential feels no long-range field, and it sets where the ions near the interface end up, and so the interface's dipole. Melting eight pairs again in r²SCAN moved their mean barriers by up to 0.7 eV, and the standard errors leave that out.", "A stack has a gap if r²SCAN gives it over 0.3 eV at its one k-point. The others are averaged in, and the mean is unsound if they are the majority.", "By our own rule, a cell is partly crystallised if its cations' strongest Bragg peak is over half a perfect crystal's. Glassy ones have 0.15 to 0.4 of it, and some lie between.", "The hybrid's gaps of these glasses can miss those of real films by about 2 eV either way. Silica's is 9.9 eV against a measured 8.9 (Afanas'ev and Stesmans, 2000)."], "against_photoemission": "This very pair wasn't compared. In the check's Al₂O₃ on InGaAs₂, the insulator's conduction edge over the channel's valence edge is 0.27 eV below one group's measured value, and the barrier for holes is 1.33 eV above what follows from that group's gap of the insulator. This design may miss by another amount.", "this_stack": {"electron_barrier_ev": 1.994, "hole_barrier_ev": 3.341, "r2scan_gap_at_one_k_point_ev": 1.386}, "mean_of_all_stacks": {"electron_barrier_ev": 2.024, "hole_barrier_ev": 3.308, "percent_with_a_gap": 100.0}, "partly_crystallised": false, "strongest_bragg_peak_of_the_cations": 0.133, "mean_atom_of_the_channel_faces": {"bonds_to_insulator_anions": 2.188, "bonds_to_insulator_cations": 0.438, "bonds_along_the_face": 0.0, "share_with_under_four_bonds": 0.0}, "largest_force_left_ev_angstrom": 0.04, "quench_ps": 14.4, "structure_from_learned_potential": {"lattice_angstrom": [[11.782, 0.0, 0.0], [0.0, 11.782, 0.0], [0.0, 0.0, 32.557]], "sites_fractional": [["Ga", 0.9797, 0.9785, 0.4564], ["In", 0.2675, 0.2903, 0.4651], ["Ga", 0.9912, 0.4875, 0.4461], ["In", 0.2767, 0.7796, 0.4535], ["Ga", 0.5095, 0.9764, 0.4511], ["In", 0.7632, 0.2796, 0.4494], ["Ga", 0.4887, 0.5243, 0.4476], ["In", 0.7405, 0.7229, 0.4591], ["As", 0.1273, 0.3728, 0.4068], ["As", 0.3861, 0.1299, 0.4176], ["As", 0.114, 0.8775, 0.4101], ["As", 0.3765, 0.6399, 0.4018], ["As", 0.6099, 0.3878, 0.4073], ["As", 0.885, 0.1276, 0.41], ["As", 0.6258, 0.8615, 0.4044], ["As", 0.8857, 0.6292, 0.4068], ["Ga", 0.0016, 0.2477, 0.3632], ["In", 0.2512, 0.0068, 0.3655], ["Ga", 0.0055, 0.7529, 0.3623], ["In", 0.2502, 0.5021, 0.3604], ["Ga", 0.4995, 0.2501, 0.3647], ["In", 0.7527, 0.0021, 0.363], ["Ga", 0.5031, 0.7529, 0.3597], ["In", 0.7513, 0.5029, 0.3612], ["As", 0.1151, 0.125, 0.3166], ["As", 0.385, 0.375, 0.3166], ["As", 0.1151, 0.625, 0.3166], ["As", 0.385, 0.875, 0.3166], ["As", 0.6151, 0.125, 0.3166], ["As", 0.885, 0.375, 0.3166], ["As", 0.6151, 0.625, 0.3166], ["As", 0.885, 0.875, 0.3166], ["Ga", 0.0, 0.0, 0.2714], ["In", 0.25, 0.25, 0.2714], ["Ga", 0.0, 0.5, 0.2714], ["In", 0.25, 0.75, 0.2714], ["Ga", 0.5, 0.0, 0.2714], ["In", 0.75, 0.25, 0.2714], ["Ga", 0.5, 0.5, 0.2714], ["In", 0.75, 0.75, 0.2714], ["As", 0.1151, 0.375, 0.2262], ["As", 0.385, 0.125, 0.2262], ["As", 0.1151, 0.875, 0.2262], ["As", 0.385, 0.625, 0.2262], ["As", 0.6151, 0.375, 0.2262], ["As", 0.885, 0.125, 0.2262], ["As", 0.6151, 0.875, 0.2262], ["As", 0.885, 0.625, 0.2262], ["Ga", 0.0, 0.25, 0.1809], ["In", 0.25, 0.0, 0.1809], ["Ga", 0.0, 0.75, 0.1809], ["In", 0.25, 0.5, 0.1809], ["Ga", 0.5, 0.25, 0.1809], ["In", 0.75, 0.0, 0.1809], ["Ga", 0.5, 0.75, 0.1809], ["In", 0.75, 0.5, 0.1809], ["As", 0.1151, 0.125, 0.1357], ["As", 0.385, 0.375, 0.1357], ["As", 0.1151, 0.625, 0.1357], ["As", 0.385, 0.875, 0.1357], ["As", 0.6151, 0.125, 0.1357], ["As", 0.885, 0.375, 0.1357], ["As", 0.6151, 0.625, 0.1357], ["As", 0.885, 0.875, 0.1357], ["Ga", 0.0001, 0.0008, 0.0908], ["In", 0.2443, 0.2573, 0.092], ["Ga", 0.9947, 0.5104, 0.0895], ["In", 0.2509, 0.7465, 0.0905], ["Ga", 0.5014, 0.9984, 0.0949], ["In", 0.7508, 0.2512, 0.0915], ["Ga", 0.4933, 0.5078, 0.0904], ["In", 0.7548, 0.7461, 0.0884], ["As", 0.1258, 0.3996, 0.0489], ["As", 0.3819, 0.1213, 0.0536], ["As", 0.1177, 0.8748, 0.0447], ["As", 0.3838, 0.6315, 0.042], ["As", 0.6122, 0.3809, 0.0482], ["As", 0.8961, 0.1343, 0.0467], ["As", 0.6172, 0.8832, 0.0509], ["As", 0.8869, 0.6306, 0.036], ["Ga", 0.0169, 0.271, 0.0079], ["In", 0.2882, 0.9706, 0.0078], ["Ga", 0.0288, 0.7538, 0.9917], ["In", 0.233, 0.5286, 0.9944], ["Ga", 0.5042, 0.2362, 0.012], ["In", 0.7332, 0.0305, 0.0098], ["Ga", 0.5074, 0.7687, 0.0025], ["In", 0.7647, 0.4664, 0.9994], ["O", 0.6655, 0.5589, 0.8971], ["O", 0.4848, 0.504, 0.7545], ["Al", 0.7487, 0.4138, 0.7376], ["Al", 0.053, 0.8542, 0.8151], ["O", 0.6637, 0.5007, 0.7044], ["Ti", 0.4611, 0.7951, 0.6023], ["O", 0.0613, 0.6438, 0.7051], ["Ti", 0.5334, 0.9713, 0.8505], ["O", 0.2541, 0.6278, 0.8854], ["O", 0.8034, 0.8988, 0.6507], ["O", 0.674, 0.2723, 0.5033], ["O", 0.8474, 0.6757, 0.5861], ["Ti", 0.2776, 0.2335, 0.5856], ["Al", 0.6299, 0.4077, 0.903], ["O", 0.3242, 0.3328, 0.7104], ["O", 0.0681, 0.2447, 0.8101], ["O", 0.7724, 0.0389, 0.5411], ["O", 0.0863, 0.8444, 0.8666], ["Al", 0.2748, 0.512, 0.6104], ["Al", 0.8788, 0.3736, 0.9287], ["O", 0.4781, 0.704, 0.9019], ["Ti", 0.1842, 0.1495, 0.9299], ["Ti", 0.3013, 0.171, 0.8354], ["Ti", 0.0161, 0.6523, 0.6197], ["O", 0.279, 0.4257, 0.9471], ["O", 0.1465, 0.1451, 0.5766], ["O", 0.9735, 0.743, 0.7894], ["Ti", 0.5671, 0.1602, 0.9304], ["O", 0.0758, 0.0713, 0.9068], ["O", 0.3329, 0.2865, 0.5376], ["O", 0.3832, 0.4381, 0.4794], ["Ti", 0.2403, 0.7149, 0.6746], ["O", 0.7484, 0.7013, 0.751], ["Al", 0.8642, 0.1309, 0.5709], ["O", 0.9582, 0.2443, 0.6146], ["Al", 0.9548, 0.2773, 0.8426], ["O", 0.3964, 0.9033, 0.8684], ["Al", 0.7141, 0.2071, 0.8588], ["O", 0.9927, 0.1557, 0.7386], ["O", 0.0121, 0.7963, 0.6324], ["Al", 0.4826, 0.0741, 0.603], ["O", 0.486, 0.0402, 0.914], ["O", 0.6236, 0.0371, 0.4856], ["Ti", 0.0251, 0.4874, 0.7126], ["O", 0.2006, 0.0697, 0.8225], ["O", 0.9335, 0.5209, 0.6371], ["O", 0.5036, 0.4452, 0.5623], ["O", 0.9525, 0.0309, 0.5953], ["O", 0.7965, 0.0396, 0.7641], ["O", 0.5072, 0.4667, 0.9335], ["Ti", 0.8321, 0.0077, 0.8172], ["O", 0.7959, 0.8626, 0.817], ["Al", 0.9415, 0.9291, 0.6363], ["O", 0.7743, 0.9365, 0.9616], ["Al", 0.0525, 0.1317, 0.6224], ["O", 0.9188, 0.3659, 0.9806], ["O", 0.2698, 0.8143, 0.916], ["O", 0.381, 0.4298, 0.8653], ["O", 0.5633, 0.3185, 0.6374], ["O", 0.8515, 0.1739, 0.8389], ["O", 0.1556, 0.8395, 0.7767], ["O", 0.7694, 0.2778, 0.7548], ["Al", 0.0778, 0.1472, 0.5257], ["O", 0.8042, 0.6193, 0.8359], ["O", 0.438, 0.2525, 0.9611], ["O", 0.4097, 0.5325, 0.6312], ["O", 0.1762, 0.0529, 0.7422], ["Ti", 0.0424, 0.773, 0.7346], ["Al", 0.7359, 0.943, 0.5024], ["O", 0.7315, 0.3774, 0.9427], ["Ti", 0.3901, 0.3604, 0.9202], ["O", 0.8818, 0.9653, 0.8814], ["O", 0.5532, 0.049, 0.7466], ["O", 0.2213, 0.694, 0.5014], ["O", 0.1057, 0.407, 0.6784], ["Al", 0.7769, 0.519, 0.6658], ["Al", 0.8003, 0.6215, 0.8906], ["O", 0.7851, 0.6766, 0.6686], ["O", 0.5232, 0.7068, 0.7523], ["O", 0.3523, 0.7664, 0.6436], ["Al", 0.9075, 0.3819, 0.6133], ["O", 0.7076, 0.1473, 0.9081], ["O", 0.8886, 0.5094, 0.9063], ["O", 0.2897, 0.4885, 0.7846], ["O", 0.7797, 0.3722, 0.6426], ["Al", 0.2218, 0.3195, 0.6722], ["Al", 0.7789, 0.79, 0.7047], ["O", 0.8512, 0.8982, 0.4729], ["O", 0.6001, 0.0615, 0.6366], ["O", 0.4323, 0.8557, 0.4791], ["O", 0.6615, 0.8157, 0.51], ["Ti", 0.3914, 0.6272, 0.7639], ["O", 0.9838, 0.3246, 0.8937], ["Ti", 0.7688, 0.8921, 0.9105], ["Al", 0.0864, 0.1051, 0.7866], ["Al", 0.5568, 0.6088, 0.9299], ["Ti", 0.9037, 0.584, 0.544], ["O", 0.1544, 0.1875, 0.6637], ["O", 0.645, 0.8707, 0.7031], ["O", 0.5957, 0.6657, 0.9765], ["O", 0.9204, 0.4218, 0.828], ["O", 0.282, 0.2237, 0.8909], ["O", 0.3639, 0.154, 0.6177], ["O", 0.9131, 0.4261, 0.5601], ["Al", 0.7266, 0.6987, 0.6186], ["O", 0.7707, 0.1591, 0.6803], ["O", 0.3643, 0.6671, 0.8203], ["O", 0.5657, 0.635, 0.477], ["Al", 0.3829, 0.4291, 0.5329], ["O", 0.1701, 0.8404, 0.7007], ["Al", 0.1582, 0.5895, 0.5271], ["Ti", 0.8319, 0.1565, 0.7312], ["O", 0.025, 0.0257, 0.6645], ["O", 0.519, 0.1413, 0.5576], ["O", 0.0302, 0.8343, 0.9421], ["Al", 0.6263, 0.5942, 0.7471], ["Ti", 0.2869, 0.524, 0.843], ["O", 0.7144, 0.3629, 0.8574], ["O", 0.615, 0.1456, 0.9873], ["O", 0.2811, 0.2829, 0.7952], ["O", 0.7036, 0.4917, 0.7806], ["Al", 0.1535, 0.3711, 0.7968], ["O", 0.0724, 0.4393, 0.76], ["O", 0.4368, 0.1042, 0.8246], ["Ti", 0.1305, 0.7209, 0.909], ["Ti", 0.5389, 0.4634, 0.6147], ["O", 0.5073, 0.2788, 0.7721], ["Al", 0.6595, 0.932, 0.6525], ["O", 0.1763, 0.6111, 0.6326], ["Al", 0.5442, 0.1427, 0.7872], ["Ti", 0.6479, 0.1489, 0.5312], ["O", 0.0472, 0.5067, 0.5026], ["O", 0.1262, 0.2081, 0.9758], ["O", 0.8234, 0.6176, 0.5027], ["O", 0.075, 0.0301, 0.4957], ["O", 0.2755, 0.0323, 0.9479], ["O", 0.6171, 0.806, 0.6207], ["Al", 0.9816, 0.3508, 0.5161], ["O", 0.9185, 0.8394, 0.7178], ["O", 0.737, 0.2028, 0.5858], ["O", 0.6658, 0.5596, 0.621], ["Al", 0.0085, 0.4832, 0.8699], ["O", 0.2533, 0.3624, 0.62], ["O", 0.0538, 0.635, 0.5646], ["O", 0.5416, 0.283, 0.894], ["Al", 0.2396, 0.9171, 0.742], ["O", 0.1432, 0.4474, 0.8448], ["O", 0.6368, 0.9029, 0.8818], ["O", 0.9405, 0.2071, 0.5332], ["O", 0.6468, 0.104, 0.8267], ["O", 0.8092, 0.747, 0.915], ["Al", 0.3737, 0.9332, 0.9245], ["O", 0.5494, 0.8909, 0.8045], ["O", 0.0423, 0.6276, 0.8808], ["O", 0.3816, 0.8932, 0.7396], ["Al", 0.0173, 0.9378, 0.9014], ["Al", 0.7791, 0.4695, 0.8255], ["O", 0.1277, 0.6505, 0.9659], ["O", 0.2658, 0.5117, 0.5556], ["Ti", 0.3918, 0.368, 0.7581], ["Ti", 0.5322, 0.8993, 0.7479], ["O", 0.9924, 0.9934, 0.8056], ["O", 0.8995, 0.3774, 0.4714], ["O", 0.8689, 0.4658, 0.7115], ["Al", 0.0913, 0.1037, 0.7022], ["O", 0.3017, 0.6498, 0.7184], ["Ti", 0.6916, 0.2336, 0.6381], ["O", 0.4363, 0.937, 0.5924], ["O", 0.1208, 0.2816, 0.5057], ["Al", 0.8235, 0.7269, 0.7974], ["Al", 0.5228, 0.7558, 0.5063], ["O", 0.467, 0.7221, 0.5548], ["Ti", 0.363, 0.7465, 0.8731], ["O", 0.4163, 0.876, 0.9758]]}, "structure_after_r2scan": {"lattice_angstrom": [[11.782, 0.0, 0.0], [0.0, 11.782, 0.0], [0.0, 0.0, 32.557]], "sites_fractional": [["Ga", 0.9807, 0.9711, 0.4542], ["In", 0.269, 0.2833, 0.4633], ["Ga", 0.9924, 0.4803, 0.4453], ["In", 0.2766, 0.774, 0.453], ["Ga", 0.5103, 0.9686, 0.4499], ["In", 0.7628, 0.2719, 0.4489], ["Ga", 0.4899, 0.5174, 0.4464], ["In", 0.7426, 0.7151, 0.4581], ["As", 0.1281, 0.3668, 0.4059], ["As", 0.3879, 0.1254, 0.4172], ["As", 0.1156, 0.871, 0.4087], ["As", 0.3773, 0.6356, 0.4014], ["As", 0.6107, 0.3818, 0.4069], ["As", 0.8862, 0.1233, 0.4094], ["As", 0.6272, 0.8549, 0.4035], ["As", 0.8888, 0.6249, 0.4066], ["Ga", 0.0002, 0.2459, 0.3628], ["In", 0.251, 0.0054, 0.3656], ["Ga", 0.0043, 0.7505, 0.3615], ["In", 0.2485, 0.5002, 0.3604], ["Ga", 0.4987, 0.2477, 0.3642], ["In", 0.7511, 0.0003, 0.3631], ["Ga", 0.5013, 0.7503, 0.3593], ["In", 0.7503, 0.5012, 0.3614], ["As", 0.1151, 0.125, 0.3166], ["As", 0.385, 0.375, 0.3166], ["As", 0.1151, 0.625, 0.3166], ["As", 0.385, 0.875, 0.3166], ["As", 0.6151, 0.125, 0.3166], ["As", 0.885, 0.375, 0.3166], ["As", 0.6151, 0.625, 0.3166], ["As", 0.885, 0.875, 0.3166], ["Ga", 0.0, 0.0, 0.2714], ["In", 0.25, 0.25, 0.2714], ["Ga", 0.0, 0.5, 0.2714], ["In", 0.25, 0.75, 0.2714], ["Ga", 0.5, 0.0, 0.2714], ["In", 0.75, 0.25, 0.2714], ["Ga", 0.5, 0.5, 0.2714], ["In", 0.75, 0.75, 0.2714], ["As", 0.1151, 0.375, 0.2262], ["As", 0.385, 0.125, 0.2262], ["As", 0.1151, 0.875, 0.2262], ["As", 0.385, 0.625, 0.2262], ["As", 0.6151, 0.375, 0.2262], ["As", 0.885, 0.125, 0.2262], ["As", 0.6151, 0.875, 0.2262], ["As", 0.885, 0.625, 0.2262], ["Ga", 0.0, 0.25, 0.1809], ["In", 0.25, 0.0, 0.1809], ["Ga", 0.0, 0.75, 0.1809], ["In", 0.25, 0.5, 0.1809], ["Ga", 0.5, 0.25, 0.1809], ["In", 0.75, 0.0, 0.1809], ["Ga", 0.5, 0.75, 0.1809], ["In", 0.75, 0.5, 0.1809], ["As", 0.1151, 0.125, 0.1357], ["As", 0.385, 0.375, 0.1357], ["As", 0.1151, 0.625, 0.1357], ["As", 0.385, 0.875, 0.1357], ["As", 0.6151, 0.125, 0.1357], ["As", 0.885, 0.375, 0.1357], ["As", 0.6151, 0.625, 0.1357], ["As", 0.885, 0.875, 0.1357], ["Ga", 0.9991, 0.0003, 0.0904], ["In", 0.2452, 0.2561, 0.092], ["Ga", 0.995, 0.5089, 0.0889], ["In", 0.2492, 0.7475, 0.0897], ["Ga", 0.5017, 0.9974, 0.0939], ["In", 0.7499, 0.251, 0.0911], ["Ga", 0.4934, 0.507, 0.0897], ["In", 0.7544, 0.7454, 0.0876], ["As", 0.1248, 0.3948, 0.0477], ["As", 0.3782, 0.1172, 0.0523], ["As", 0.113, 0.873, 0.0428], ["As", 0.3807, 0.6286, 0.0407], ["As", 0.6079, 0.3758, 0.0462], ["As", 0.8924, 0.1309, 0.0456], ["As", 0.6136, 0.8791, 0.0486], ["As", 0.8844, 0.6253, 0.0346], ["Ga", 0.0155, 0.2647, 0.0071], ["In", 0.2821, 0.9699, 0.0054], ["Ga", 0.0246, 0.7483, 0.9901], ["In", 0.2298, 0.5229, 0.9928], ["Ga", 0.4999, 0.2296, 0.0098], ["In", 0.7312, 0.0253, 0.0074], ["Ga", 0.4999, 0.7663, 0.0003], ["In", 0.7656, 0.4549, 0.9983], ["O", 0.6612, 0.5462, 0.8961], ["O", 0.4791, 0.4893, 0.7526], ["Al", 0.7463, 0.3978, 0.7357], ["Al", 0.0481, 0.8382, 0.8131], ["O", 0.6611, 0.4843, 0.7025], ["Ti", 0.457, 0.7776, 0.6003], ["O", 0.0561, 0.6289, 0.7023], ["Ti", 0.5265, 0.9608, 0.8492], ["O", 0.2433, 0.6188, 0.8805], ["O", 0.7988, 0.8674, 0.6343], ["O", 0.6712, 0.2638, 0.5022], ["O", 0.8558, 0.6615, 0.5862], ["Ti", 0.2809, 0.2194, 0.5841], ["Al", 0.6248, 0.3955, 0.9026], ["O", 0.3145, 0.3207, 0.7081], ["O", 0.0593, 0.2289, 0.8069], ["O", 0.7754, 0.0316, 0.5384], ["O", 0.08, 0.8321, 0.8646], ["Al", 0.2784, 0.4966, 0.6094], ["Al", 0.8746, 0.3594, 0.9273], ["O", 0.4714, 0.6852, 0.8938], ["Ti", 0.1738, 0.1404, 0.9266], ["Ti", 0.2948, 0.1584, 0.8335], ["Ti", 0.0151, 0.6359, 0.6181], ["O", 0.2724, 0.4221, 0.9439], ["O", 0.1481, 0.1337, 0.5741], ["O", 0.9684, 0.7275, 0.7873], ["Ti", 0.5574, 0.1498, 0.9282], ["O", 0.0659, 0.0632, 0.9022], ["O", 0.337, 0.2763, 0.5371], ["O", 0.3846, 0.4297, 0.4781], ["Ti", 0.2321, 0.7009, 0.6717], ["O", 0.7432, 0.6791, 0.7521], ["Al", 0.8678, 0.1218, 0.569], ["O", 0.9544, 0.224, 0.6111], ["Al", 0.9482, 0.2613, 0.8408], ["O", 0.3885, 0.8923, 0.8655], ["Al", 0.7066, 0.193, 0.8564], ["O", 0.9891, 0.1362, 0.7354], ["O", 0.0202, 0.7814, 0.6298], ["Al", 0.483, 0.0556, 0.6007], ["O", 0.4741, 0.0325, 0.9098], ["O", 0.6259, 0.0294, 0.4833], ["Ti", 0.0215, 0.4704, 0.7086], ["O", 0.1949, 0.0566, 0.8201], ["O", 0.9326, 0.5045, 0.6363], ["O", 0.5118, 0.4353, 0.5595], ["O", 0.9572, 0.0144, 0.59], ["O", 0.7908, 0.0247, 0.7623], ["O", 0.5009, 0.4575, 0.9315], ["Ti", 0.8285, 0.9921, 0.8154], ["O", 0.7901, 0.847, 0.8144], ["Al", 0.9408, 0.9096, 0.6297], ["O", 0.7803, 0.9321, 0.9592], ["Al", 0.0527, 0.1132, 0.6192], ["O", 0.9171, 0.3577, 0.9788], ["O", 0.2652, 0.8005, 0.9137], ["O", 0.3735, 0.4198, 0.8624], ["O", 0.5652, 0.3062, 0.6337], ["O", 0.8439, 0.1588, 0.8365], ["O", 0.151, 0.8223, 0.775], ["O", 0.7658, 0.26, 0.7506], ["Al", 0.0802, 0.1361, 0.5232], ["O", 0.7991, 0.6027, 0.835], ["O", 0.43, 0.2441, 0.9591], ["O", 0.4151, 0.5195, 0.6283], ["O", 0.1724, 0.0349, 0.7398], ["Ti", 0.0367, 0.7577, 0.7323], ["Al", 0.738, 0.9354, 0.5002], ["O", 0.7274, 0.3628, 0.9415], ["Ti", 0.3829, 0.3519, 0.9181], ["O", 0.8754, 0.9514, 0.878], ["O", 0.5456, 0.0332, 0.743], ["O", 0.218, 0.6783, 0.4981], ["O", 0.0913, 0.3803, 0.6737], ["Al", 0.7745, 0.5052, 0.6635], ["Al", 0.7958, 0.6082, 0.8899], ["O", 0.7871, 0.6613, 0.6692], ["O", 0.5206, 0.6901, 0.7489], ["O", 0.3413, 0.752, 0.6399], ["Al", 0.909, 0.3651, 0.6126], ["O", 0.6968, 0.1323, 0.9052], ["O", 0.8823, 0.4938, 0.904], ["O", 0.2852, 0.4748, 0.7817], ["O", 0.7807, 0.3554, 0.6414], ["Al", 0.2142, 0.3006, 0.6697], ["Al", 0.7736, 0.7642, 0.7081], ["O", 0.8517, 0.8907, 0.4698], ["O", 0.6007, 0.0424, 0.6338], ["O", 0.4333, 0.848, 0.4779], ["O", 0.6628, 0.809, 0.5087], ["Ti", 0.3858, 0.615, 0.7608], ["O", 0.9784, 0.3102, 0.8915], ["Ti", 0.7636, 0.8814, 0.9091], ["Al", 0.0816, 0.0893, 0.7838], ["Al", 0.5488, 0.6, 0.9266], ["Ti", 0.9069, 0.5691, 0.5432], ["O", 0.1524, 0.1656, 0.6609], ["O", 0.6547, 0.8583, 0.7012], ["O", 0.585, 0.6695, 0.9707], ["O", 0.9144, 0.4059, 0.8256], ["O", 0.2734, 0.2145, 0.8882], ["O", 0.3653, 0.1361, 0.6159], ["O", 0.9157, 0.4103, 0.5592], ["Al", 0.7368, 0.6991, 0.6192], ["O", 0.7714, 0.1354, 0.6767], ["O", 0.3531, 0.6575, 0.8157], ["O", 0.5692, 0.6287, 0.4747], ["Al", 0.3878, 0.4182, 0.5317], ["O", 0.1634, 0.8259, 0.6993], ["Al", 0.161, 0.5749, 0.5261], ["Ti", 0.8287, 0.1379, 0.7282], ["O", 0.017, 0.0072, 0.6608], ["O", 0.5189, 0.1244, 0.5554], ["O", 0.0263, 0.8263, 0.9398], ["Al", 0.6185, 0.5725, 0.7461], ["Ti", 0.2792, 0.5124, 0.8396], ["O", 0.7084, 0.3479, 0.8563], ["O", 0.6071, 0.1354, 0.9844], ["O", 0.2733, 0.2687, 0.7927], ["O", 0.6976, 0.4711, 0.7793], ["Al", 0.1452, 0.3548, 0.7946], ["O", 0.0721, 0.4222, 0.7555], ["O", 0.4285, 0.0897, 0.8211], ["Ti", 0.1229, 0.7086, 0.9072], ["Ti", 0.5465, 0.454, 0.612], ["O", 0.4992, 0.2626, 0.7681], ["Al", 0.6615, 0.9129, 0.6492], ["O", 0.1749, 0.589, 0.632], ["Al", 0.5361, 0.1272, 0.784], ["Ti", 0.6486, 0.1387, 0.5298], ["O", 0.0482, 0.4935, 0.5018], ["O", 0.1189, 0.1999, 0.9727], ["O", 0.8298, 0.6103, 0.502], ["O", 0.0802, 0.0198, 0.4926], ["O", 0.2634, 0.0217, 0.9441], ["O", 0.6078, 0.7856, 0.6213], ["Al", 0.9837, 0.3391, 0.5141], ["O", 0.9114, 0.8234, 0.7149], ["O", 0.7375, 0.191, 0.5837], ["O", 0.6734, 0.551, 0.619], ["Al", 0.0021, 0.4692, 0.8679], ["O", 0.2543, 0.3473, 0.6188], ["O", 0.0576, 0.6198, 0.5636], ["O", 0.5333, 0.2737, 0.8923], ["Al", 0.2361, 0.8991, 0.7405], ["O", 0.1354, 0.4345, 0.8415], ["O", 0.63, 0.8934, 0.8806], ["O", 0.942, 0.195, 0.5297], ["O", 0.6375, 0.0925, 0.8239], ["O", 0.8052, 0.7363, 0.9125], ["Al", 0.3638, 0.9231, 0.9218], ["O", 0.543, 0.8796, 0.8022], ["O", 0.0336, 0.6141, 0.8793], ["O", 0.3781, 0.8728, 0.7374], ["Al", 0.0111, 0.9273, 0.8992], ["Al", 0.773, 0.4537, 0.8246], ["O", 0.1224, 0.6437, 0.9638], ["O", 0.2697, 0.4992, 0.5545], ["Ti", 0.3841, 0.354, 0.7556], ["Ti", 0.5292, 0.8836, 0.7462], ["O", 0.9875, 0.9769, 0.8025], ["O", 0.9007, 0.3686, 0.4696], ["O", 0.8663, 0.452, 0.7103], ["Al", 0.0865, 0.0812, 0.6991], ["O", 0.2974, 0.6345, 0.7148], ["Ti", 0.6909, 0.2184, 0.6359], ["O", 0.4351, 0.9195, 0.5894], ["O", 0.123, 0.2707, 0.5033], ["Al", 0.8198, 0.7098, 0.7976], ["Al", 0.5249, 0.7478, 0.5048], ["O", 0.4656, 0.7076, 0.5521], ["Ti", 0.3533, 0.7359, 0.869], ["O", 0.4089, 0.8731, 0.9731]]}, "definitions": "The barrier for holes is the channel's valence edge less the insulator's, and that for electrons is the insulator's conduction edge less the channel's. By our own rule, the glass's valence edge passes over one filled level for every 20 anions, which in oxides usually puts it 0.2 to 0.7 eV under the highest, and with nitrogen can put it further. Its conduction edge passes over up to as many empty levels that are spread over fewer than ten atoms.", "run_times": ["r²SCAN and HSE06 on the channel's crystal in our DFT code (8 atoms): 279 s on 16 vCPUs (AMD EPYC).", "melt, quench and vibrations of the glass with PET-MAD, 6 runs (116 atoms): 2,642 to 3,675 s each on 4 vCPUs (AMD EPYC).", "r²SCAN relaxation of the glass in our DFT code, 6 runs (116 atoms): 158 to 396 s each on 16 vCPUs (AMD EPYC, Intel Xeon).", "levels of the glass in our DFT code, once with HSE06 and twice with dielectric-dependent PBE0, 6 runs (116 atoms): 231 to 496 s each on 16 vCPUs (AMD EPYC, Intel Xeon).", "melt and quench of the insulator on the channel with PET-MAD, 10 runs (262 atoms): 639 to 1,589 s each on 16 vCPUs (AMD EPYC, Intel Xeon).", "r²SCAN relaxation of the stack in our DFT code, 10 runs (262 atoms): 329 to 545 s each on 16 vCPUs (AMD EPYC)."]}